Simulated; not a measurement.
{"material": "amorphous As₂₉Se₃₈Te₃₃", "family": "selector and phase-change alloys", "design": {"base": "As", "second": "Se", "second_percent": 38, "third": "Te", "third_percent": 33, "fourth": null, "fourth_percent": 0}, "nominal_atomic_percent": {"As": 29.0, "Se": 38.0, "Te": 33.0}, "method": "One cell of this glass, which learned potentials quenched from the melt and DFT then relaxed. One cell's values scatter about the glass's. The melts were cooled under a load, which was chosen to bring six trial glasses near their measured densities. So fast a quench leaves more disorder than a real glass has, and the composition may really crystallise or unmix. VASP then calculated the cells in r²SCAN+rVV10 at one k-point, without spin. A cell counts as relaxed if no force is over 0.15 eV/Å. A learned potential proposes how the ions follow a strain or a field, and directions in which it slides are pinned. That can leave one cell's modulus a fifth too high. The moduli are Voigt's averages, an upper bound. Neighbours are counted within 0.4 Å of the sum of their covalent radii but not across four-membered rings, and their means are over the atoms. The mean bond length averages each kind of bond's median. The formation energy is from the elements' crystals and molecules, whose runs had their own cutoff and k-meshes, with no correction. The electrons' responses are plain r²SCAN's. The spectrum is of independent electrons on a finer mesh, with the empty bands raised by HSE06's shift. Tauc's line is fitted where α is 100,000 to 400,000 per cm. The index is at 1550 nm, from that spectrum alone. The index leaves out the defects' absorption, below the Tauc gap or under 0.25 eV in r²SCAN. A nearly gapless cell's index can be a fifth from the others'.", "check_against_measurements": {"summary": "Against measurements on chalcogenide films and glasses, this method's mean error, and its root-mean-square error in a change, were: density 3% low and 4% (32 cases, and 1 with no value); Young's modulus 14% low and 20% (32 cases); index 7% high and 11% (18 cases); dielectric constant κ 4% high and 24% (8 cases, and 2 with no value); Tauc gap 22% low and 29% (27 cases). Over amorphous materials of all sorts, they were 1% high and 2% for 50 bond lengths, and 1% high and 13% for 53 coordination numbers. Between like materials the Tauc gap did no better than predicting no change. There were too few cases to judge dielectric constant κ. No formation energy or thermal conductivity was compared.", "properties": {"density": {"bar": "met", "least_change_taken_as_resolved": "10%"}, "Young's modulus": {"bar": "missed, with an error in a change of 20%, against a bar of 13% and 44% for predicting no change", "least_change_taken_as_resolved": "22%"}, "refractive index": {"bar": "missed, with an error in a change of 11%, against a bar of 3.5% and 22% for predicting no change", "least_change_taken_as_resolved": "13%"}, "mean bond length": {"bar": "missed, with an error in a change of 2.7% among films, against a bar of 2% and 22% for predicting no change", "least_change_taken_as_resolved": "4%"}, "mean coordination number": {"bar": "missed, with an error in a change of 13% (15% among films), against a bar of 10% and 69% for predicting no change", "least_change_taken_as_resolved": "17%"}}, "failed": {"Tauc gap, between like materials": "an error in a change of 29%, against a bar of 9% and 24% for predicting no change"}}, "atoms_in_the_cell": {"As": 28, "Se": 37, "Te": 32}, "density_g_per_cm3": 4.975, "youngs_modulus_gpa": 15.974, "mean_coordination": 2.309, "mean_bond_length_angstrom": 2.546, "formation_energy_ev_per_atom": 0.034, "refractive_index": 3.577, "tauc_gap_ev": 0.894, "bulk_modulus_gpa": 15.771, "shear_modulus_gpa": 6.0, "hse06_gap_between_levels_at_gamma_ev": 0.474, "failures": ["It gave no response to a field. Its gap in r²SCAN is under 0.25 eV, which is too narrow for a finite field."], "structure_from_the_learned_potential": {"cubic_cell_side_angstrom": 14.441, "positions_angstrom": {"As": [[7.564, 3.226, 1.301], [1.884, 10.111, 5.496], [13.088, 12.517, 11.824], [9.598, 12.118, 5.896], [5.858, 7.725, 14.29], [4.684, 5.656, 11.585], [11.008, 0.096, 8.504], [4.735, 0.226, 9.429], [13.125, 11.667, 5.925], [5.343, 10.7, 6.418], [7.308, 8.115, 7.753], [13.157, 2.618, 6.664], [1.578, 13.351, 5.002], [13.254, 8.781, 12.026], [2.607, 12.294, 10.97], [8.752, 8.398, 1.593], [8.933, 5.069, 4.238], [9.568, 10.774, 1.698], [10.768, 14.136, 5.023], [3.488, 6.306, 3.938], [8.385, 3.241, 12.139], [5.299, 1.601, 13.535], [10.253, 7.9, 9.847], [0.929, 0.604, 9.058], [2.89, 6.106, 13.315], [3.785, 14.042, 13.907], [10.23, 10.143, 12.677], [10.609, 0.651, 12.471]], "Se": [[10.708, 12.208, 11.517], [10.511, 12.184, 8.121], [8.436, 11.021, 14.033], [14.239, 12.161, 3.845], [5.362, 2.149, 1.437], [7.411, 0.406, 13.67], [3.322, 13.199, 3.322], [13.925, 0.373, 7.123], [12.851, 0.493, 11.62], [1.454, 10.864, 12.429], [9.836, 1.162, 6.678], [6.639, 8.862, 5.534], [4.011, 9.067, 13.434], [4.322, 7.46, 10.046], [3.339, 9.66, 7.317], [6.614, 13.941, 8.009], [8.632, 9.242, 11.14], [12.268, 9.134, 9.715], [13.466, 12.239, 14.211], [0.898, 3.671, 6.712], [6.376, 8.633, 2.029], [10.68, 3.065, 12.955], [4.999, 9.391, 11.266], [5.109, 12.235, 13.137], [7.018, 5.077, 2.743], [4.426, 6.005, 0.72], [7.379, 4.652, 13.812], [9.688, 8.417, 7.497], [0.834, 12.67, 9.269], [8.355, 5.279, 10.777], [11.227, 10.646, 4.855], [14.31, 9.684, 6.753], [0.242, 8.171, 0.007], [12.463, 3.157, 8.909], [2.347, 4.287, 3.225], [2.295, 0.051, 12.05], [1.261, 1.144, 4.121]], "Te": [[12.618, 8.516, 1.404], [6.023, 4.829, 6.51], [14.29, 4.273, 12.441], [1.171, 8.235, 10.959], [0.094, 6.112, 6.528], [5.863, 2.548, 9.946], [11.377, 5.3, 7.976], [9.094, 0.855, 10.193], [5.727, 14.43, 5.674], [7.688, 12.143, 2.954], [3.061, 0.96, 7.494], [6.413, 2.597, 4.853], [6.985, 13.355, 11.644], [3.469, 4.024, 9.925], [10.588, 3.453, 2.923], [0.144, 4.881, 2.034], [11.567, 6.087, 0.619], [4.293, 10.859, 3.157], [12.725, 4.985, 4.163], [6.75, 10.569, 8.662], [0.543, 5.59, 10.097], [2.219, 9.502, 1.638], [12.991, 1.619, 1.131], [8.807, 4.41, 8.44], [3.466, 5.763, 6.519], [1.016, 0.582, 1.636], [2.212, 3.561, 13.679], [11.774, 6.554, 12.269], [11.638, 13.566, 0.95], [9.734, 7.587, 3.877], [9.035, 0.133, 3.058], [1.354, 7.922, 3.86]]}}, "structure_relaxed_by_dft": {"cubic_cell_side_angstrom": 14.483, "positions_angstrom": {"As": [[7.581, 3.139, 1.272], [1.926, 10.192, 5.695], [13.225, 12.683, 11.7], [9.619, 12.029, 5.972], [5.816, 7.687, 14.468], [4.911, 5.667, 11.685], [10.984, 0.125, 8.489], [4.724, 0.218, 9.227], [13.14, 11.704, 5.783], [5.27, 10.799, 6.664], [7.345, 8.342, 8.002], [13.067, 2.649, 6.651], [1.491, 13.29, 4.749], [13.424, 8.76, 11.981], [2.667, 12.2, 10.921], [8.672, 8.163, 1.793], [8.806, 4.789, 4.331], [9.712, 10.485, 1.866], [10.773, 14.028, 5.016], [3.553, 6.289, 4.162], [8.521, 3.466, 12.218], [5.315, 1.419, 13.439], [10.375, 7.998, 9.938], [0.863, 0.558, 9.132], [3.004, 5.96, 13.35], [3.791, 13.892, 13.84], [10.455, 10.268, 12.789], [10.601, 0.659, 12.387]], "Se": [[10.815, 12.31, 11.537], [10.661, 12.219, 8.156], [8.744, 11.147, 14.252], [14.257, 11.953, 3.662], [5.182, 2.331, 1.156], [7.483, 0.351, 13.685], [3.137, 13.217, 2.99], [13.9, 0.427, 7.169], [12.813, 0.6, 11.445], [1.388, 10.912, 12.395], [9.805, 1.074, 6.602], [6.618, 8.977, 5.764], [3.934, 8.919, 13.565], [4.464, 7.443, 10.112], [3.307, 9.672, 7.571], [6.53, 14.374, 7.602], [8.808, 9.263, 11.38], [12.39, 9.273, 9.784], [13.758, 12.541, 14.082], [0.749, 3.742, 6.731], [6.301, 8.566, 2.197], [10.819, 3.087, 12.837], [5.018, 9.356, 11.434], [5.249, 12.148, 13.212], [6.914, 4.861, 2.804], [4.451, 5.887, 0.808], [7.777, 4.806, 14.062], [9.707, 8.704, 7.673], [1.186, 12.693, 8.957], [8.501, 5.569, 10.964], [11.235, 10.506, 4.959], [14.326, 9.778, 6.805], [0.387, 8.268, 0.142], [12.246, 3.328, 8.826], [2.366, 4.344, 3.298], [2.449, 14.452, 11.868], [0.962, 1.118, 4.222]], "Te": [[12.67, 8.758, 1.274], [5.868, 4.056, 6.367], [14.358, 4.41, 12.522], [1.284, 8.137, 10.942], [14.383, 6.162, 6.546], [5.828, 2.413, 10.238], [11.078, 5.375, 7.816], [9.008, 0.863, 10.143], [5.159, 14.031, 5.463], [7.794, 11.902, 3.051], [2.955, 1.546, 7.797], [5.597, 2.134, 4.418], [7.063, 13.339, 11.651], [3.492, 3.901, 10.177], [10.557, 3.374, 2.926], [0.259, 5.339, 2.192], [11.624, 6.294, 0.618], [4.411, 10.973, 3.159], [12.757, 5.03, 4.148], [6.699, 10.769, 8.884], [0.539, 5.563, 10.077], [2.374, 9.447, 1.823], [13.259, 2.045, 0.819], [8.48, 4.721, 8.568], [3.685, 5.718, 6.768], [1.299, 1.399, 1.704], [2.421, 3.304, 13.255], [11.965, 6.483, 12.288], [12.018, 14.029, 0.734], [9.448, 7.374, 4.17], [9.059, 14.361, 3.041], [1.446, 7.965, 4.103]]}}, "run_times": ["melt and quench on a learned NEP in LAMMPS, and an anneal on PET-MAD-S 1.6, 6 runs (97 to 103 atoms): 1,449 to 1,577 s each on 4 vCPUs (AMD EPYC).", "r²SCAN+rVV10 relaxation in VASP, 6 runs (97 to 103 atoms): 755 to 2,921 s each on 16 vCPUs (AMD EPYC, Intel Xeon).", "r²SCAN response to a field in VASP, with no result, 2 runs: 61 to 77 s each on 16 vCPUs (AMD EPYC, Intel Xeon).", "r²SCAN+rVV10 elastic constants in VASP, 6 runs (97 to 103 atoms): 700 to 1,772 s each on 16 vCPUs (AMD EPYC, Intel Xeon).", "HSE06 levels in VASP, 4 runs (97 to 103 atoms): 189 to 343 s each on 16 vCPUs (AMD EPYC).", "r²SCAN optical spectrum in VASP, 4 runs (97 to 103 atoms): 361 to 1,058 s each on 16 vCPUs (AMD EPYC, Intel Xeon).", "r²SCAN response to a field in VASP, 2 runs (103 atoms): 3,994 to 15,721 s each on 16 vCPUs (AMD EPYC).", "r²SCAN+rVV10 force constants in VASP (103 atoms): 855 s on 16 vCPUs (AMD EPYC)."]}